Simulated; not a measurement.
{"formula": "SmCrO3", "space_group": "Pnma", "property": "relaxed structure and ground state", "method": {"name": "revPBE", "program": "our DFT code", "in_general": "The crystal is relaxed with density functional theory in our DFT code, a plane-wave PAW code, using revPBE, a GGA functional, with spin. DFT starts from a learned potential's guess (PET-MAD or PET-OMat) where that lies near the starting structure, and from the starting structure too where the guess goes far. A few collinear magnetic orders are tried wherever a moment survives, and the relaxation keeps the starting symmetry unless such an order lowers it. All this is at 0 K, for perfectly ordered crystals, without zero-point energy, spin–orbit coupling, a Hubbard U or long-range dispersion forces.", "caveats": ["Sm's empty 4f level may really lie below the conduction band, and narrow the gap.", "Holding 4f in the core can leave false steps in formation energy against La and Lu, which keep it in the valence. We haven't measured them in revPBE. A frozen 4f shell overstates the lanthanides' contraction. In our r²SCAN tests against measured cells, insulators' volumes were typically 2% too large with Pr or Nd and 1 to 2% too small with Dy to Tm, against 0.5% too large with Y, La or Lu.", "Our PAW files hold the 4f electrons of Sm in the core, as those of a trivalent ion, so its 4f moments and levels are left out unless a method treats that shell by name."]}, "notes": ["Sm is calculated as trivalent, with its 4f electrons held in the core, so their moment and levels are left out. Its PAW file is pslibrary's, regenerated by Quantum ESPRESSO 7.5's atomic code with an added f projector that was set by agreement with VASP."], "structure": {"cell": {"a": 5.618, "b": 7.73, "c": 5.397}, "sites": [["Sm", "4c", 0.0599, 0.25, 0.485], ["Cr", "4a", 0, 0, 0], ["O", "4c", 0.4731, 0.25, 0.5928], ["O", "8d", 0.2042, 0.5485, 0.7013]], "relaxed_in": "revPBE", "starting_structure": "a calculated one from the Materials Project", "before_relaxation": {"space_group": "Pnma", "cell": {"a": 5.547, "b": 7.654, "c": 5.352}, "sites": [["Sm", "4c", 0.058, 0.25, 0.4856], ["Cr", "4a", 0, 0, 0], ["O", "4c", 0.474, 0.25, 0.5926], ["O", "8d", 0.2038, 0.5486, 0.7014]]}}, "values": {"volume_Å3_per_atom": 11.72, "density_g_per_cm3": 7.09, "formation_energy_eV_per_atom": -2.597, "band_gap_eV": 1.54, "least_direct_gap_eV": 1.56, "magnetic_order_without_4f_moments": "antiferromagnetic", "net_spin_moment_without_4f_moments_μB_per_formula_unit": 0.0, "largest_atomic_spin_moment_without_4f_moments_μB": 2.3}, "notes_on_the_results": {"notes": ["Relaxed SmCrO₃: space group Pnma, 20 atoms in the primitive cell, 11.72 Å³ per atom, 7.09 g/cm³", "Neighbours: Sm has 8 O at 2.33 to 2.71 Å [1 more O at 3.16 Å]. Cr has 6 O (2 at 2.00, 2 at 2.01 and 2 at 2.02 Å) [CrO₆ octahedron]. O1 has 2 Cr at 2.00 Å (150° apart) and 2 Sm at 2.33 and 2.39 Å. O2 has 2 Cr at 2.01 and 2.02 Å (150° apart) and 3 Sm (1 at 2.37, 1 at 2.55 and 1 at 2.71 Å). The shortest Sm–Cr distance is 3.14 Å, Sm–Sm 3.79 Å and Cr–Cr 3.87 Å.", "Formation energy: −2.597 eV per atom, from rhombohedral Sm (space group R-3m), antiferromagnetic bcc Cr (space group Im-3m) and O₂ molecules.", "Holding 4f in the core can leave false steps in formation energy against La and Lu, which keep it in the valence. We haven't measured them in revPBE. A frozen 4f shell overstates the lanthanides' contraction. In our r²SCAN tests against measured cells, insulators' volumes were typically 2% too large with Pr or Nd and 1 to 2% too small with Dy to Tm, against 0.5% too large with Y, La or Lu. Sm's empty 4f level may really lie below the conduction band, and narrow the gap.", "Magnetism: antiferromagnetic, with no net moment. Spins are opposed in all of the Cr–Cr pairs at 3.87 Å and in all at 3.90 Å. The spins form alternating (110) layers, 2.3 Å apart. The pairs that O bridges at over 140° are Cr–O–Cr at 3.87 Å (150°) and 3.90 Å (150°), all opposed. The moments within atomic spheres, whose radii are about 0.4 of each atom's shortest bond and so grow with it, are Cr ±2.30 μB. Sm's 4f moment is left out, since its 4f electrons are held in the core.", "This is the lowest state found from 18 collinear starts. On the structure relaxed from parallel spins, rougher runs with fewer k-points give the states these energies in meV per Cr, by the share of Cr–Cr pairs that are opposed: this order (all at 3.87 Å, all at 3.90 Å and none at 5.40 Å), −40; half at 3.87 Å, all at 3.90 Å and none at 5.40 Å, −33; all at 3.87 Å, half at 3.90 Å and all at 5.40 Å, −29; none at 3.87 Å, all at 3.90 Å and none at 5.40 Å, −29; parallel, 0. With each relaxed and with the full k-points, this state lies 44 meV per Cr below parallel spins. The list leaves out further states, from −27 up.", "Band gap (revPBE): 1.54 eV, indirect, from the zone-boundary point k = (0.5, 0, 0.5) to Γ. The least direct gap is 1.56 eV, at Γ. Here k is in the reciprocal axes of the conventional cell."]}, "run_times": {"this_calculation": ["The learned potential PET-OMat, first guess at the structure, which DFT may not use (20 atoms): 10 s on 4 vCPUs (AMD EPYC).", "Our DFT code, revPBE single point, 21 runs: from 3 s (20 atoms, 24 k-points, light settings) to 38 s (40 atoms, 18 k-points, spin-polarised, light settings) on 4 vCPUs, summing to 5.1 min.", "Our DFT code, revPBE single point, 2 runs (20 atoms, 180 k-points, spin-polarised): 14 to 21 s each on 16 vCPUs (Intel Xeon).", "Our DFT code, revPBE relaxation (20 atoms, 36 k-points, spin-polarised, 7 steps): 2.1 min on 4 vCPUs (Intel Xeon).", "Our DFT code, revPBE relaxation, 2 runs (spin-polarised, 6 steps): 27 s (20 atoms, 36 k-points) and 76 s (40 atoms, 24 k-points) on 16 vCPUs.", "Our DFT code, revPBE single point with band energies, 3 runs (20 atoms, 180 k-points, spin-polarised): from 14 s (bands at 30 k-points) to 35 s (bands at 51 k-points) on 16 vCPUs, summing to 73 s.", "Together these used 86 vCPU-minutes."]}}